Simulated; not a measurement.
{"formula": "Nb6PdAu", "space_group": "Pm-3", "property": "optical response and colour of a metal", "method": {"name": "r²SCAN", "program": "dft", "known_error": "In our tests on 21 metals, its reflectance near 633 nm missed the measured one by 4 percentage points in the median, but by 19 to 28 in copper, TiN and AuAl₂, and in an earlier test by 38 in VN."}, "notes": ["The spectrum is that of independent particles, without local fields or spin–orbit coupling. The free electrons' damping isn't calculated, but taken as 0.1 eV. The transitions between bands are smeared by 0.1 eV, and their lifetimes, which would smooth peaks and dips, are left out.", "A reflectance is a flat surface's at normal incidence, and the colour is that of its mirror reflection in daylight. They and ε are means over polarisations. The film is free-standing and has that mean ε, and the sunlight is AM1.5G. The sphere is far smaller than the wavelength, and a value for a range is a mean over photon energy.", "The lowest plasmon is taken as the first energy at which ε₁ rises through zero with an ε₂ under 2, or under 5 if that zero is sharp. The strongest peak of energy loss can lie far higher. Over 8 eV ε₁ often grazes zero, so the plasmon can be many eV wide, and another zero could have counted. Its energy hasn't been tested against measurement."], "structure": {"cell": {"a": 5.196}, "sites": [["Nb", "6f", 0.247, 0, 0.5], ["Pd", "1a", 0, 0, 0], ["Au", "1b", 0.5, 0.5, 0.5]], "relaxed_in": "r²SCAN", "starting_structure": "a calculated one, made by putting other elements into a structure from the Materials Project or the Crystallography Open Database and relaxing it with the learned potential PET-OMat"}, "values": {"unscreened_plasma_energy_of_free_electrons_eV": 3.35, "lowest_plasmon_eV": 16.31, "interband_onset_eV": null, "reflectance_percent": {"450 nm": 66, "550 nm": 66, "633 nm": 65, "650 nm": 65}, "permittivity_at_633_nm": {"ε1": -6.2, "ε2": 33}, "interband_ε2": {"0.5 eV": 132, "0.75 eV": 99, "1 eV": 67, "1.25 eV": 51, "1.5 eV": 46, "2 eV": 33, "3 eV": 15, "5 eV": 10}, "plasmonic_quality_−ε1/ε2_at_633_nm": 0.19, "colour_CIELAB": {"L*": 85, "a*": -1, "b*": 0, "C*": 1}, "sunlight_absorbed_by_an_opaque_piece_percent": 31, "daylight_through_a_10_nm_film_percent": 12, "absorption_of_a_small_sphere_in_water_um2_per_um3": {"400 to 700 nm": 10, "700 to 1350 nm": 3.0}, "mean_interband_ε2_from_800_to_2500_nm": 74}, "ground_state": {"method": "r²SCAN", "program": "dft", "energy_above_hull_meV_per_atom": 18, "magnetic_order": "none"}, "notes_on_the_results": {"notes": ["The DFT code found the electrons' ground state again for the spectrum, with its own PAW datasets, at the structure that an earlier build had relaxed. The spectrum's ε₁ includes, at each photon energy, the part from the empty bands above those that are summed, and from the atoms' cores where their datasets allow that.", "With the transitions between bands, the lowest plasmon lies at 16.31 eV, where the mean ε₁ rises through zero and ε₂, with the free electrons' part, is 1.4.", "Up to 8 eV, the mean ε₂ of the transitions between bands has a local peak of 13 at 4.1 eV. It is already over 1 at 0.3 eV, the lowest energy that is looked at, so no onset is given. A clear window, in which it stays under 1 just above the plasmon, is looked for only where the plasmon lies under 5 eV.", "Between 0.5 and 5 eV, a small sphere of it in water absorbs with its most prominent peak at 3.80 eV, where its cross-section for each volume is 42 μm² per μm³ and ε is −2.2 + 9.5i. By 5 eV that cross-section has risen further, to 51. The sphere's plasmon needs ε₁ near −3.5 and a small ε₂."]}, "run_times": {"this_property": ["r²SCAN single point with independent-particle optics (8 atoms, 432 k-points, 79 empty bands, k·p interpolation between the k-points): 4.0 min on 16 vCPUs (Intel Xeon)."]}}